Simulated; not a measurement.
{"formula": "Y3Pd3Al8", "space_group": "C2/m", "property": "orbital make-up of the electronic states", "method": {"name": "r²SCAN, with Löwdin's projections of the states", "program": "our DFT code", "known_error": "In our tests on 61 crystals, our DFT code and VASP agreed within 0.05 eV on a centre and 1 point on a share nine times in ten, but another choice of orbitals often changes a share by 10 to 60% of itself, and typically moves a centre by 0.1 eV, or by 0.3 for an early metal's d and 0.7 for a metal's p."}, "notes": ["Our DFT code projects the states on free atoms' orbitals, made orthogonal by Löwdin's method, and our own script averages over energy, so counts and shares are approximate.", "A shell's centre is the mean energy of the middle 80% of its filled states, over all its element's atoms, and its marks are the means around their 10% and 90% points. Its count includes its share of the bonds, so a formally empty shell has one too.", "Energies are from the Fermi level, and states are counted down to −12 eV, or −17 for Y 4d and Al 3p. A shell may have gaps between its marks, so its centre is a mean and needn't be a level. Weight in a distant band can pull a mark far out, and the centre too.", "Densities of states are of both spins, and are converged to about 5%, except beside narrow peaks and in dips. Those at the Fermi level are averaged over about 0.1 eV, so beside a steep edge they take in its tail.", "The rest of the states lies in shells that aren't named, such as most elements' outer s, or in no orbital, as between the atoms. Most metals' empty p shells aren't projected on, so their neighbours' counts and shares take in part of that weight.", "The d shell of Y is wide enough to take in part of the neighbours' states, so its weight in the filled states and at the Fermi level can be too high."], "values": {"filled_shells": {"Y 4d": {"electrons_per_atom": 2.2, "centre_eV": -2.42, "lower_mark_eV": -6.0, "upper_mark_eV": -0.4}, "Pd 4d": {"electrons_per_atom": 9.3, "centre_eV": -3.92, "lower_mark_eV": -5.1, "upper_mark_eV": -2.5}, "Al 3p": {"electrons_per_atom": 2.2, "centre_eV": -3.23, "lower_mark_eV": -7.0, "upper_mark_eV": -0.7}}, "states_at_the_fermi_level_per_eV_per_atom": 0.32, "mean_states_per_eV_per_atom_in_ranges_from_the_fermi_level": {"−1.5 to 0 eV": 0.43, "−0.3 to 0 eV": 0.35, "0 to 0.3 eV": 0.36, "0 to 1.5 eV": 0.4}, "shares_at_the_fermi_level_percent": {"Al 3p": 40, "Y 4d": 37, "Pd 4d": 10, "the rest": 12}, "states_at_the_fermi_level_per_eV_per_atom_of_its_element": {"Y 4d": 0.56, "Pd 4d": 0.15, "Al 3p": 0.23}}, "structure": {"cell": {"a": 15.664, "b": 4.379, "c": 9.239, "beta": 125.71}, "sites": [["Y", "2a", 0, 0, 0], ["Y", "4i", 0.2874, 0, 0.2943], ["Pd", "2c", 0, 0, 0.5], ["Pd", "4i", 0.3512, 0, 0.9954], ["Al", "4i", 0.1347, 0, 0.4244], ["Al", "4i", 0.1495, 0, 0.8665], ["Al", "4i", 0.3476, 0, 0.7173], ["Al", "4i", 0.4953, 0, 0.3262]], "relaxed_in": "r²SCAN", "starting_structure": "a calculated one from the Alexandria database"}, "ground_state": {"method": "r²SCAN", "program": "our DFT code", "energy_above_hull_meV_per_atom": 48, "magnetic_order": "none"}, "notes_on_the_results": {"notes": ["Within 1.5 eV of the Fermi level the density of states, per eV and atom and averaged over about 0.1 eV, is highest (0.55) at +0.65 eV. Within 1.5 eV of the Fermi level it is lowest (0.32) at the Fermi level."]}, "run_times": {"this_property": ["Our DFT code, r²SCAN single point with density of states (14 atoms, 9×9×9 k-mesh, 17×17×17 k-mesh for the density of states): 2.2 min on 16 vCPUs (AMD EPYC)."]}}